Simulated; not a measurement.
{"formula": "VOF2", "space_group": "P2", "property": "relaxed structure and formation energy", "method": {"name": "r²SCAN+U (U = 1 eV on V)", "program": "dft", "known_error": "On oxides and halides with a U in our tests, it missed measured formation enthalpies by 0.03 eV per atom and volumes by 1% on average. Its competing phases and elements may have used any of our builds. Put on one zero, their energies agreed within 0.13 meV per atom in nine of ten, but about one magnetic run in fifty ended in another state."}, "notes": ["The hull is built from a list of measured and predicted phases of these elements, in the same method. Most of those were relaxed by a learned potential and then loosely by DFT, which in a few left the potential's cell as it was.", "The energies of the metals with a U, and of O₂, F₂ and Cl₂, each have a shift that is fitted to measured formation enthalpies.", "In our tests on fluorides of Cr and Co, the method favoured the metal's higher valence by about 0.2 eV per metal atom, which bears on the energy above the hull.", "A label such as V1 counts that element's sites, in the structure's order.", "The formation energy is relative to V's fitted energy, O₂'s fitted energy and F₂'s fitted energy.", "Its gap is called direct or indirect in the zone of the magnetic cell, which is twice as large as the crystal's primitive cell and folds its bands.", "In our tests on five chlorides and bromides, the gap in r²SCAN with a U was up to 1.5 eV too narrow. We have tested no fluoride, whose gap may be several eV too narrow.", "r²SCAN+U can choose the wrong magnetic order, or give one to a crystal that really has none.", "A U can give moments to a compound with one d electron that really has none, as it does the metal SrVO₃, and VO₂, whose ions really pair."], "caution": "Some of these results are doubtful; see the notes after them.", "structure": {"cell": {"a": 5.338, "b": 5.119, "c": 7.367, "beta": 92.47}, "sites": [["V", "2e", 0.0354, 0, 0.2434], ["V", "2e", 0.4544, 0.5097, 0.743], ["O", "2e", 0.2103, 0.3309, 0.7052], ["O", "2e", 0.218, 0.7592, 0.2028], ["F", "1a", 0, 0.144, 0], ["F", "1b", 0, 0.9374, 0.5], ["F", "1c", 0.5, 0.4352, 0], ["F", "1d", 0.5, 0.6442, 0.5], ["F", "2e", 0.2867, 0.8329, 0.8031], ["F", "2e", 0.2903, 0.256, 0.3081]], "relaxed_in": "r²SCAN+U (U = 1 eV on V)", "before_relaxation": {"source": "a calculated one from the Materials Project", "space_group": "P2", "cell": {"a": 5.317, "b": 5.066, "c": 7.334, "beta": 93.01}, "sites": [["V", "2e", 0.0332, 0, 0.2434], ["V", "2e", 0.4559, 0.5102, 0.7431], ["O", "2e", 0.2039, 0.3324, 0.7024], ["O", "2e", 0.2148, 0.751, 0.1999], ["F", "1a", 0, 0.1505, 0], ["F", "1b", 0, 0.9276, 0.5], ["F", "1c", 0.5, 0.4243, 0], ["F", "1d", 0.5, 0.6505, 0.5], ["F", "2e", 0.2921, 0.8365, 0.8072], ["F", "2e", 0.2961, 0.2487, 0.3124]]}}, "values": {"formation_energy_eV_per_atom": -2.85, "energy_above_hull_meV_per_atom": 30, "band_gap_eV": 2.01, "gap_is_direct": false, "least_direct_gap_eV": 2.04, "density_g_per_cm3": 3.47, "volume_Å3_per_atom": 12.57, "magnetic_order": "antiferromagnetic", "kind_of_order_is_decided_in_this_method": true, "net_moment_μB_per_formula_unit": 0.0, "dimensions_of_bonding": 3, "is_polar": true, "nearest_neighbours_Å": {"V–O": 1.61, "V–F": 1.93}, "neighbours": {"V1 and V2": "2 O (1 at 1.61 and 1 at 2.19 Å) and 4 F at 1.93 to 1.94 Å [VO₂F₄ octahedron, uneven bonds, angles 80 to 100°]", "O1 and O2": "2 V (1 at 1.61 and 1 at 2.19 Å) (154° apart)", "F1, F3, F4, F5 and F6": "2 V at 1.93 to 1.94 Å (135 to 157° apart)", "F2": "2 V at 1.93 Å (161° apart)"}, "shortest_distances_of_other_pairs_Å": {"V–V": 3.59}, "lowest_mixture_of_other_formulas": [{"formula": "V4O5F7", "space_group": "P1", "share_of_atoms": 0.5, "formation_energy_eV_per_atom": -2.772, "structure_is_from": "the Materials Project"}, {"formula": "V4O3F9", "space_group": "P1", "share_of_atoms": 0.5, "formation_energy_eV_per_atom": -2.96, "structure_is_from": "the Materials Project"}], "energy_above_that_mixture_meV_per_atom": 16}, "measured": ["Measured on VOF2 (phase not stated): density 3.396 g/cm³ (293 K, pycnometry)."], "notes_on_the_results": {"notes": ["DFT reaches this structure both by itself and after a learned potential has taken the relaxation's first steps. No distortion of lower symmetry was looked for, except any that an order of spins or orbitals brings, so the crystal may be unstable against one.", "Through its 2 O and 4 F, each V shares corners with 6 V (V–F/O–V 135 to 161°).", "The crystal lies 30 meV per atom above another structure of this formula, one from our own calculations in space group Cc. That structure has a formation energy of −2.880 eV per atom and 12.3 Å³ per atom, and is listed with 8 atoms in its primitive cell. On its own mesh of k-points, that structure's gap is 1.3 eV in r²SCAN+U (a full calculation may find another magnetic order, and a gap that differs by about 1 eV).", "Occupations of the d shells' natural orbitals, out of 1 for each spin, with U = 1 eV on V: V1, majority 0.98, 0.35, 0.29, 0.28, 0.19 and minority 0.31, 0.22, 0.21, 0.18, 0.08; V2, majority 0.98, 0.35, 0.29, 0.28, 0.19 and minority 0.31, 0.22, 0.21, 0.18, 0.08.", "The electrons with a U may settle in several states, and this is the lowest that a search found in this cell."]}, "run_times": {"relaxation_and_ground_state": ["The learned potential PET-OMat, first guess at the structure, which DFT may not use (16 atoms): 10 s on 4 vCPUs (AMD EPYC).", "r²SCAN+U single point, 12 runs: from 20 s (16 atoms, 48 k-points, light settings) to 69 s (16 atoms, 60 k-points, spin-polarised, light settings) on 4 vCPUs (Intel Xeon), summing to 7.9 min.", "r²SCAN+U single point, 37 runs (spin-polarised): from 7 s (16 atoms, 48 k-points, light settings) to 41 s (32 atoms, 24 k-points, light settings) on 16 vCPUs, summing to 12 min.", "r²SCAN+U search for the lowest filling of the orbitals, 3 runs (spin-polarised, light settings): from 30 s (32 atoms, 8 k-points) to 62 s (16 atoms, 12 k-points) on 4 vCPUs (Intel Xeon), summing to 2.5 min.", "r²SCAN+U relaxation, 2 runs (16 atoms, spin-polarised): 12 s (36 k-points, 5 steps) and 37 s (48 k-points, 8 steps) on 16 vCPUs (Intel Xeon).", "r²SCAN+U single point with band energies, 2 runs (32 atoms, 100 k-points, spin-polarised): 63 s (bands at 24 k-points) and 65 s (bands at 45 k-points) on 16 vCPUs (Intel Xeon).", "Together these used 4.6 vCPU-hours."]}}